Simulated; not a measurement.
{"formula": "AgSb2F11", "space_group": "I4/mcm", "property": "band gap", "method": {"name": "HSE06, without phonons or spin–orbit coupling, but for the values that name the coupling", "program": "dft", "known_error": "In our tests on 80 compounds of Cu or Ag, HSE06 missed the measured gap by 0.35 eV on average, and was usually too narrow."}, "notes": ["The change that spin–orbit coupling makes to the gap is from HSE06 made self-consistent with it.", "Coordinates of k are in the reciprocal axes of the conventional cell."], "values": {"band_gap_eV": 3.65, "gap_type": "indirect", "valence_top_at": "zone-boundary point k = (0, 0, 1)", "conduction_bottom_at": "Γ", "least_direct_gap_eV": 3.79, "least_direct_gap_at": "Γ", "band_gap_with_spin_orbit_eV": 3.51, "least_direct_gap_with_spin_orbit_eV": 3.57}, "structure": {"cell": {"a": 9.122, "c": 10.527}, "sites": [["Ag", "4a", 0, 0, 0.25], ["Sb", "8h", 0.1594, 0.6594, 0], ["F", "4d", 0, 0.5, 0], ["F", "8h", 0.3032, 0.8032, 0], ["F", "32m", 0.0519, 0.2428, 0.3728]], "relaxed_in": "r²SCAN", "starting_structure": "a calculated one from the Alexandria database"}, "ground_state": {"method": "r²SCAN", "program": "dft", "energy_above_hull_meV_per_atom": 18, "band_gap_eV": 2.25, "band_gap_with_spin_orbit_eV": 2.1, "magnetic_order": "none"}, "run_times": {"this_property": ["HSE06 single point with band energies (28 atoms, 3×3×3 k-mesh, bands at 4 k-points): 36 s on 16 vCPUs (AMD EPYC).", "HSE06 single point (28 atoms, 2×2×2 k-mesh): 12 s on 16 vCPUs (AMD EPYC).", "HSE06+SOC single point (28 atoms, 2×2×2 k-mesh): 79 s on 16 vCPUs (AMD EPYC).", "Together these used 34 vCPU-minutes."]}}